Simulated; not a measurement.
{"property": "binding energies and charge levels of a defect pair", "host": "bulk hexagonal BN", "formula": "BN", "space_group": "P6_3/mmc", "defect": "Be on a site of B next to C on a site of N", "symbol": "Be_B–C_N", "method": "The defects' values and the gaps are calculated by DFT, and not measured. The main ones are the hybrid HSE06's, with PBE0's and r²SCAN's beside them where those were obtained. The program is the DFT code, a plane-wave PAW code, at 420 eV, with one mean-value k-point in each supercell. In every functional the cell is held at the measured lattice, and the host's sites and the distances between them are r²SCAN's. At each charge r²SCAN relaxed many starts in the small cell (sites, bonds made or broken, spins and random moves), and the best of those in the main cell. HSE06 then relaxed the best few at the charges that might be stable, with further starts where a carrier might settle on one atom. PBE0, whose gap is wider, relaxed HSE06's lowest states again. Charged cells have Kumagai and Oba's correction (Phys. Rev. B 89, 195205), by our own code, with the static permittivity. Band edges are the perfect crystal's in the same functional, a hybrid's from a coarse mesh plus r²SCAN's change to a fine one, and they aren't shifted to the measured gap. As a check of the size, r²SCAN's lowest structures were relaxed again in the large cell. There is no spin–orbit coupling, dispersion term or vibrational energy. Each run's spin is collinear and fixed. Open shells with no net spin were tried only on dangling bonds in a covalent crystal, or where some moments had turned over by themselves. Holes on separate anions were mostly tried only with parallel spins, so their net spin is undecided.", "known_error": "Against 60 measured levels of pairs, most of them in Si and none a deep one in an oxide, this method's HSE06 missed by 0.09 eV on average and by at most 0.42, so close levels or spins may be in the wrong order, and 14 of the 60 came out metastable or at or beyond a band's edge. Against 18 measured binding energies HSE06 missed by 0.21 eV on average and by at most 0.74, nearly always binding too strongly. Other functionals' values weren't checked against measurements. Levels in wide-gap oxides and nitrides are probably less sure, since they move with the share of exact exchange. The large cell moved about 95% of r²SCAN's levels and bindings by 0.09 eV or less, though it tends to move a layered host's further. Searching 61 defects again, with three times the random moves, found a lower state in HSE06 for 5 of them, by 0.2 to 0.5 eV, and at 7 of 183 stable charges.", "definitions": "The two parts are nearest neighbours of their kinds of site, and an interstitial lies beside its partner or on an atom beside it. A binding energy is the separate parts' energy less the pair's, so it's positive where they attract. At a fixed charge the parts share it in the cheapest way that their counted states allow, which may leave a hole (h⁺) or an electron (e⁻) to the crystal. At a given Fermi level each has its own stable charge, and electrons come and go at that level. A neutral defect is the lowest of its neutral state and its charged ones with their carriers given to the crystal, at the band's edge or self-trapped. Each charge has the lowest sites, shape and spin that were found for it, so a level may join states on unlike sites. Levels are thermodynamic. Stable charges, structures and unlabelled values are HSE06's. A level at or just beyond an edge is of a localised state, and may lie inside the real gap, above all where HSE06's is too narrow. Another functional's values are for the same charges, from its own valence band, and may lie outside its own gap. They're left out where no such state was obtained in it, or its lowest isn't counted. A state isn't counted if a carrier has over 30% of its weight spread on the far half of the atoms, so shallow, hydrogen-like levels are missing, and such a donor or acceptor shows as charged across the gap. Nor is one in which the host breaks down at an extreme charge, by joining its anions with more holes than the parts bring or by further atoms leaving their sites, though most that have a milder charge's shape do count, as do most pairs with v_O at +2. Such states weren't searched in full. A state's energy is its cell's less the perfect cell's, with its electrons exchanged at the valence band's top and no reservoir for its atoms. Its nearest atoms are in Å from its middle. An atom's moment is the spin in its share of the cell, which can be a neighbour's dangling bond's. A small v is a vacancy.", "notes_with_values_in_HSE06_unless_they_name_another_method": ["Some of these results are doubtful; see the notes after them."], "band_gap_eV": {"HSE06": 5.55, "PBE0": 6.3, "r2SCAN": 4.79}, "binding_energies": {"at_fixed_charge": [{"reaction": "Be_B(0) + C_N(+1) → Be_B–C_N(+1)", "binding_eV": {"HSE06": 0.6, "PBE0": 0.64, "r2SCAN": 0.33, "r2SCAN_in_the_large_cell": 0.31}}, {"reaction": "Be_B(0) + C_N(0) → Be_B–C_N(0)", "binding_eV": {"HSE06": 0.4, "PBE0": 0.42, "r2SCAN": 0.2, "r2SCAN_in_the_large_cell": 0.15}}, {"reaction": "Be_B(-1) + C_N(0) → Be_B–C_N(-1)", "binding_eV": {"HSE06": -0.78, "PBE0": -0.78, "r2SCAN": -0.76, "r2SCAN_in_the_large_cell": -0.76}}, {"reaction": "Be_B(-1) + C_N(-1) → Be_B–C_N(-2)", "binding_eV": {"HSE06": -1.84, "PBE0": -1.84, "r2SCAN": -1.86, "r2SCAN_in_the_large_cell": -1.8}}], "by_fermi_level_in_HSE06": [{"fermi_level": "the valence band's top", "reaction": "Be_B(0) + C_N(+1) → Be_B–C_N(+1)", "binding_eV": {"HSE06": 0.6}}, {"fermi_level": "mid-gap", "reaction": "Be_B(-1) + C_N(-1) → Be_B–C_N(-1) + e⁻", "binding_eV": {"HSE06": -1.13}}, {"fermi_level": "the conduction band's bottom", "reaction": "Be_B(-1) + C_N(-1) → Be_B–C_N(-2)", "binding_eV": {"HSE06": -1.84}}], "between_neutral_defects_in_HSE06": {"binding_eV": {"HSE06": 0.4}, "with_their_carriers_in_the_crystal": []}, "further_apart_in_r2SCAN": {"charge": -2, "about": "Some pairings beyond nearest neighbours, on the nearest pair's kinds of site, each relaxed once at its spin, with no search. A negative energy means that it's bound more strongly.", "pairings": [{"sites_apart_Å": 2.89, "energy_above_the_nearest_pair_eV": {"r2SCAN": -0.88}}, {"sites_apart_Å": 3.33, "energy_above_the_nearest_pair_eV": {"r2SCAN": -1.21}}]}}, "stable_charges_in_HSE06": [1, 0, -1, -2], "charge_transition_levels": [{"transition": "(+1/0)", "above_valence_band_eV": {"HSE06": 0.26, "PBE0": 0.61, "r2SCAN": -0.04, "r2SCAN_in_the_large_cell": 0.0}, "below_conduction_band_in_HSE06_eV": 5.29}, {"transition": "(0/-1)", "above_valence_band_eV": {"HSE06": 1.87, "PBE0": 2.24, "r2SCAN": 1.41, "r2SCAN_in_the_large_cell": 1.46}, "below_conduction_band_in_HSE06_eV": 3.68}, {"transition": "(-1/-2)", "above_valence_band_eV": {"HSE06": 3.49, "PBE0": 3.87, "r2SCAN": 3.03, "r2SCAN_in_the_large_cell": 3.03}, "below_conduction_band_in_HSE06_eV": 2.06}], "parts_alone": {"Be_B": {"stable_charges_in_HSE06": [0, -1], "charge_transition_levels": [{"transition": "(0/-1)", "above_valence_band_eV": {"HSE06": 0.69, "PBE0": 1.04, "r2SCAN": 0.45, "r2SCAN_in_the_large_cell": 0.55}, "below_conduction_band_in_HSE06_eV": 4.87}]}, "C_N": {"stable_charges_in_HSE06": [1, 0, -1], "charge_transition_levels": [{"transition": "(+1/0)", "above_valence_band_eV": {"HSE06": 0.07, "PBE0": 0.4, "r2SCAN": -0.17, "r2SCAN_in_the_large_cell": -0.15}, "below_conduction_band_in_HSE06_eV": 5.48}, {"transition": "(0/-1)", "above_valence_band_eV": {"HSE06": 2.43, "PBE0": 2.81, "r2SCAN": 1.93, "r2SCAN_in_the_large_cell": 1.98}, "below_conduction_band_in_HSE06_eV": 3.12}]}}, "states": [{"method": "HSE06", "charge": 2, "stable_for_fermi_levels_eV": null, "net_spin_μB": 0, "structure": "One Be lies between the sites, with 3 N at 1.55 to 1.76 Å. One C lies 0.39 Å from a 3-fold site of N, with 1 N at 1.34 Å and 2 B at 1.56 to 1.73 Å. A 3-fold site of B is empty, 1.29 Å from the Be and 1.37 Å from the C. Those two atoms are 2.07 Å apart. Of the host's other atoms, these have drawn apart: B–N from 1.45 to 2.68 Å.", "energy_eV": {"HSE06": 203.807}, "of_which_Kumagai_Oba_correction_eV": 1.306}, {"method": "HSE06", "charge": 1, "stable_for_fermi_levels_eV": [0.0, 0.26], "net_spin_μB": 1, "structure": "One Be lies between the sites, with 3 N at 1.67 to 1.88 Å and 1 C at 1.75 Å. One C lies 0.35 Å from a 3-fold site of N, with 2 B at 1.53 Å and 1 Be at 1.75 Å. A 3-fold site of B is empty, 1.15 Å from the Be and 1.56 Å from the C. Those two atoms are 1.75 Å apart. Its largest moments, in μB, are 0.46 on N, 0.43 on N and -0.11 on C.", "energy_eV": {"HSE06": 203.596}, "of_which_Kumagai_Oba_correction_eV": 0.317, "nearest_atoms": ["Be 0.00 -0.53 0.65", "C 0.00 1.03 -0.16", "N 1.31 -1.21 -0.15", "N -1.31 -1.21 -0.15", "B 1.33 1.71 -0.49", "B -1.33 1.71 -0.49", "N 0.00 -0.52 2.53"], "next_state_found": {"method": "HSE06", "higher_by_eV": {"HSE06": 0.14}, "net_spin_μB": 1, "structure": "One C lies on a 3-fold site of N, with 2 B at 1.53 Å and 1 Be at 2.06 Å. One Be lies between the sites, with 3 N at 1.60 to 1.84 Å and 1 C at 2.06 Å. A 3-fold site of B is empty, 1.49 Å from the C and 1.14 Å from the Be. Those two atoms are 2.06 Å apart. Its largest moments, in μB, are 0.74 on C."}}, {"method": "HSE06", "charge": 0, "stable_for_fermi_levels_eV": [0.26, 1.87], "net_spin_μB": 2, "structure": "One Be lies on a 3-fold site of B, with 2 N at 1.51 Å and 1 C at 1.77 Å. One C lies on a 3-fold site of N, with 2 B at 1.50 Å and 1 Be at 1.77 Å. Those two atoms are 1.77 Å apart. Its largest moments, in μB, are 1.25 on C and 0.19 on Be.", "energy_eV": {"HSE06": 203.857}, "of_which_Kumagai_Oba_correction_eV": 0, "nearest_atoms": ["Be 0.00 -0.88 0.01", "C 0.00 0.88 -0.01", "B 1.38 1.47 0.00", "B -1.38 1.47 0.00", "N -1.38 -1.50 0.01", "N 1.38 -1.50 0.01"], "next_state_found": {"method": "HSE06", "higher_by_eV": {"HSE06": 0.09}, "net_spin_μB": 0, "structure": "One C lies on a 3-fold site of N, with 2 B at 1.52 Å and 1 Be at 1.75 Å. One Be lies 0.98 Å from a 3-fold site of B, with 3 N at 1.61 to 2.10 Å and 1 C at 1.75 Å. Those two atoms are 1.75 Å apart."}}, {"method": "HSE06", "charge": -1, "stable_for_fermi_levels_eV": [1.87, 3.49], "net_spin_μB": 1, "structure": "One C lies on a 3-fold site of N, with 2 B at 1.48 Å and 1 Be at 1.64 Å. One Be lies 0.44 Å from a 3-fold site of B, with 2 N at 1.55 Å and 1 C at 1.64 Å. Those two atoms are 1.64 Å apart. Its largest moments, in μB, are 0.61 on C.", "energy_eV": {"HSE06": 205.729}, "of_which_Kumagai_Oba_correction_eV": 0.333, "nearest_atoms": ["C 0.70 -0.40 0.12", "Be -0.70 0.40 -0.12", "B 0.62 -1.87 0.31", "B 1.93 0.40 0.30", "N -0.64 1.93 0.13", "N -2.00 -0.42 0.13"]}, {"method": "HSE06", "charge": -2, "stable_for_fermi_levels_eV": [3.49, 5.55], "net_spin_μB": 0, "structure": "One C lies 0.92 Å from a 3-fold site of N, with 3 B at 1.50 to 1.71 Å and 1 Be at 1.67 Å. One Be lies 0.38 Å from a 3-fold site of B, with 2 N at 1.57 Å and 1 C at 1.67 Å. Those two atoms are 1.67 Å apart.", "energy_eV": {"HSE06": 209.218}, "of_which_Kumagai_Oba_correction_eV": 1.328, "nearest_atoms": ["C 0.69 -0.40 -0.26", "Be -0.69 0.40 0.26", "B 0.59 -1.79 0.28", "B 1.85 0.39 0.28", "N -0.69 1.94 0.56", "N -2.02 -0.38 0.56", "B 0.57 -0.34 -1.97"]}], "search": {"charges_tried": [-4, -3, -2, -1, 0, 1, 2, 3, 4], "r2SCAN_relaxations_in_the_small_cell": 408, "r2SCAN_relaxations_in_the_main_cell": 41, "HSE06_relaxations": 24}, "host_crystal": {"lattice": "measured (Wyckoff, Crystal Structures, volume 1, 1963), with the atoms relaxed in r²SCAN", "primitive_cell_Å": ["2.5040 0.0000 0.0000", "-1.2520 2.1685 0.0000", "0.0000 0.0000 6.6610"], "atoms_Å": ["B 0.0000 1.4457 1.6652", "B 1.2520 0.7228 4.9958", "N 0.0000 1.4457 4.9958", "N 1.2520 0.7228 1.6652"], "static_permittivity_in_r2SCAN_xx_yy_zz": [6.2, 6.2, 3.1], "supercells": {"small": {"atoms": 96, "nearest_image_Å": 10}, "main": {"atoms": 168, "nearest_image_Å": 12.8, "matrix": [[-2, 3, -1], [-2, 3, 1], [5, 3, -1]], "k_point": [0.23, 0.27, 0.25]}, "large": {"atoms": 344, "nearest_image_Å": 15.9}}}, "notes_on_the_results": {"notes_with_values_in_HSE06_unless_they_name_another_method": ["Be_B–C_N(0) has another spin within 0.1 eV, so its spin is undecided."]}, "run_times": ["search of many r²SCAN relaxations, four at a time, in the small cell, 13 runs (96 atoms): 236 to 1,134 s each on 16 vCPUs (AMD EPYC, Intel Xeon).", "r²SCAN relaxation, in the main cell, 44 runs: 36 to 182 s each on 8 vCPUs (AMD EPYC, Intel Xeon).", "HSE06 band edges, in the primitive cell (4 atoms): 6 s on 32 vCPUs (AMD EPYC).", "r²SCAN band edges, in the primitive cell, 2 runs (4 atoms): 7 s each on 32 vCPUs (AMD EPYC).", "HSE06 relaxation, in the main cell, 25 runs: 5 to 17 s each on one H100.", "r²SCAN relaxation, in the large cell, 5 runs: 4 to 8 s each on one H100.", "PBE0 relaxation, in the main cell, 5 runs: 4 to 10 s each on one H100.", "PBE0 band edges, in the primitive cell (4 atoms): 7 s on 32 vCPUs (AMD EPYC)."]}